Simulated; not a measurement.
{"formula": "Hg2SBrCl", "space_group": "C2/m", "property": "orbital make-up of the electronic states", "method": {"name": "r²SCAN+rVV10, with Löwdin's projections of the states", "program": "our DFT code", "known_error": "In our tests on 61 crystals, our DFT code and VASP agreed within 0.05 eV on a centre and 1 point on a share nine times in ten, but another choice of orbitals often changes a share by 10 to 60% of itself, and typically moves a centre by 0.1 eV, or by 0.3 for an early metal's d and 0.7 for a metal's p."}, "notes": ["Our DFT code projects the states on free atoms' orbitals, made orthogonal by Löwdin's method, and our own script averages over energy, so counts and shares are approximate.", "A shell's centre is the mean energy of the middle 80% of its filled states, over all its element's atoms, and its marks are the means around their 10% and 90% points. Its count includes its share of the bonds, so a formally empty shell has one too.", "Energies are from the valence-band top, and states are counted down to −17 eV. A shell may have gaps between its marks, so its centre is a mean and needn't be a level. Weight in a distant band can pull a mark far out, and the centre too.", "The shares of the highest filled and the lowest empty state are means over any states that are degenerate with them. Those within 0.3 eV can differ, since a flatter band nearby can outweigh that state.", "These states are calculated without spin–orbit coupling, which would split Br 4p and Hg 5d.", "The remaining notes are on the crystal's structure and ground state.", "The gap in r²SCAN+rVV10 is typically 20 to 30% too narrow, by our tests."], "caution": "Some of these results are doubtful; see the notes after them.", "structure": {"cell": {"a": 12.994, "b": 4.283, "c": 10.886, "beta": 111.67}, "sites": [["Hg", "4i", 0.0719, 0, 0.3776], ["Hg", "4i", 0.3481, 0, 0.1676], ["S", "4i", 0.456, 0, 0.7412], ["Br", "4i", 0.1445, 0, 0.0538], ["Cl", "4i", 0.1677, 0, 0.6264]], "relaxed_in": "r²SCAN+rVV10", "starting_structure": "a calculated one from the Alexandria database"}, "values": {"filled_shells": {"Hg 5d": {"electrons_per_atom": 9.9, "centre_eV": -5.83, "lower_mark_eV": -6.7, "upper_mark_eV": -4.6}, "S 3p": {"electrons_per_atom": 4.8, "centre_eV": -2.11, "lower_mark_eV": null, "upper_mark_eV": -0.3}, "Br 4p": {"electrons_per_atom": 5.5, "centre_eV": -1.69, "lower_mark_eV": -4.3, "upper_mark_eV": -0.5}, "Cl 3p": {"electrons_per_atom": 5.7, "centre_eV": -1.91, "lower_mark_eV": -4.4, "upper_mark_eV": -0.7}}, "shares_within_0.3_eV_of_the_valence_band_top_percent": {"S 3p": 49, "Br 4p": 21, "Cl 3p": 17, "Hg 5d": 9, "the rest": 5}, "shares_within_0.3_eV_of_the_conduction_band_bottom_percent": {"S 3p": 24, "Br 4p": 6, "Hg 5d": 5, "Cl 3p": 4, "the rest": 61}, "shares_of_the_highest_filled_state_percent": {"S 3p": 50, "Cl 3p": 18, "Br 4p": 17, "Hg 5d": 11, "the rest": 5}, "shares_of_the_lowest_empty_state_percent": {"S 3p": 24, "Hg 5d": 6, "Br 4p": 5, "Cl 3p": 3, "the rest": 62}}, "ground_state": {"method": "r²SCAN+rVV10", "program": "our DFT code", "energy_above_hull_meV_per_atom": 65, "magnetic_order": "none"}, "notes_on_the_results": {"notes": ["Part of S 3p lies far down, among the s bands, which pull its lower mark down to −6.4 eV, so that isn't given as a value.", "The rest of the states lies in shells that aren't named, such as most elements' outer s, or in no orbital, as between the atoms. At the conduction-band bottom it is so large that the named shells are a poor description. Most metals' empty p shells aren't projected on, so their neighbours' counts and shares take in part of that weight."]}, "run_times": {"this_property": ["Our DFT code, r²SCAN+rVV10 single point with density of states (10 atoms, 7×7×7 k-mesh, 14×14×14 k-mesh for the density of states): 37 s on 16 vCPUs (AMD EPYC)."]}}